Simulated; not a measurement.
{"formula": "Pd3Zn2In2", "space_group": "C2/m", "property": "Bader charges", "method": {"name": "r²SCAN, with Bader's analysis of the density", "program": "our DFT code", "known_error": "In our tests on over 100 crystals, our DFT code's and VASP's mean charges of an element differed by 0.01 e in the median, and by about 0.3 e at most, in perchlorates, where our DFT code's match a calculation with all the electrons."}, "notes": ["A Bader charge is not an oxidation state: in a salt it's usually smaller, and in an alloy it also counts how the atoms share the space.", "Our own script averages the atoms' charges, and gives any maximum of the density on a bond between two like atoms of a non-metal or metalloid to those atoms.", "Electrons between the atoms, as in an electride, count as an atom's unless the density has a maximum there."], "caution": "The crystal's structure or ground state is in some doubt; see the notes after the results.", "values": {"mean_charges_e": {"Pd": -0.61, "Zn": 0.31, "In": 0.61}, "mean_basin_volumes_Å3": {"Pd": 18.5, "Zn": 13.4, "In": 16.7}}, "structure": {"cell": {"a": 7.781, "b": 4.531, "c": 7.762, "beta": 122.31}, "sites": [["Pd", "2a", 0, 0, 0], ["Pd", "4i", 0.1809, 0, 0.7111], ["Zn", "4i", 0.212, 0, 0.3964], ["In", "4i", 0.4161, 0, 0.1577]], "relaxed_in": "r²SCAN", "starting_structure": "a calculated one from the Alexandria database"}, "ground_state": {"method": "r²SCAN", "program": "our DFT code", "energy_above_hull_meV_per_atom": 82, "magnetic_order": "none"}, "notes_on_the_results": {"notes": ["The remaining notes are on the crystal's structure and ground state.", "The crystal's relaxation moved far from the starting structure."]}, "run_times": {"this_property": ["Our DFT code, r²SCAN single point with Bader charges (7 atoms, 768 k-points): 60 s on 4 vCPUs (Intel Xeon)."]}}